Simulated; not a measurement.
{"formula": "Nb4NiB", "space_group": "P4/mcc", "property": "relaxed structure and formation energy", "method": {"name": "r²SCAN", "program": "dft", "known_error": "On alloys and other crystals with few anions or none in our tests, it missed measured formation enthalpies by 0.05 eV per atom and volumes by 1.5% on average. Its competing phases and elements may have used any of our builds. Put on one zero, their energies agreed within 0.13 meV per atom in nine of ten, but about one magnetic run in fifty ended in another state."}, "notes": ["A learned potential took the relaxation's first steps, and DFT finished it. No distortion of lower symmetry was looked for, except any that an order of spins or orbitals brings, so the crystal may be unstable against one.", "The hull is built from a list of measured and predicted phases of these elements, in the same method. Most of those were relaxed by a learned potential and then loosely by DFT, which in a few left the potential's cell as it was.", "In our tests the cohesive energies of 22 transition metals missed by 0.4 eV per atom on average, and a compound carries its elements' errors in proportion.", "The states at the Fermi level are averaged over about 0.1 eV.", "The formation energy is relative to bcc Nb, ferromagnetic fcc Ni and α-rhombohedral B.", "Our list of phases has no other structure of this formula, so none was compared."], "values": {"formation_energy_eV_per_atom": -0.327, "energy_above_hull_meV_per_atom": 55, "cohesive_energy_eV_per_atom": 6.42, "band_gap_eV": 0.0, "states_at_fermi_level_per_eV_per_atom": 0.54, "unenhanced_sommerfeld_coefficient_mJ_per_K2_per_mol_of_atoms": 1.26, "density_g_per_cm3": 8.35, "volume_Å3_per_atom": 14.63, "magnetic_order": "none", "dimensions_of_bonding": 3, "is_polar": false, "nearest_neighbours_Å": {"B–B": 2.45, "Ni–Ni": 2.45, "Nb–B": 2.46}, "neighbours": {"Nb": "2 B at 2.46 Å, 2 Ni at 2.65 Å and 11 Nb at 2.74 to 3.33 Å", "Ni": "2 Ni at 2.45 Å and 8 Nb at 2.65 Å", "B": "2 B at 2.45 Å and 8 Nb at 2.46 Å"}, "lowest_mixture_of_other_formulas": [{"formula": "Nb2Ni", "space_group": "I4/mcm", "share_of_atoms": 0.5, "formation_energy_eV_per_atom": -0.169, "structure_is_by_analogy": true}, {"formula": "Nb3B2", "space_group": "P4/mbm", "share_of_atoms": 0.417, "formation_energy_eV_per_atom": -0.713, "structure_is_from": "the Materials Project"}, {"formula": "Nb", "share_of_atoms": 0.083}], "energy_above_that_mixture_meV_per_atom": 55}, "structure": {"cell": {"a": 5.98, "c": 4.908}, "sites": [["Nb", "8m", 0.1749, 0.3523, 0], ["Ni", "2a", 0, 0, 0.25], ["B", "2c", 0.5, 0.5, 0.25]], "relaxed_in": "r²SCAN", "before_relaxation": {"source": "a calculated one, made by putting other elements into a structure from the Materials Project or the Crystallography Open Database and relaxing it with the learned potential PET-OMat", "space_group": "P4/mcc", "cell": {"a": 6.011, "c": 4.93}, "sites": [["Nb", "8m", 0.1766, 0.3517, 0], ["Ni", "2a", 0, 0, 0.25], ["B", "2c", 0.5, 0.5, 0.25]]}}, "notes_on_the_results": {"notes": ["No lower state came from starting with parallel or opposed spins."]}, "run_times": {"relaxation_and_ground_state": ["r²SCAN single point, 9 runs (12 atoms): from 9 s (200 k-points, light settings) to 24 s (180 k-points, light settings) on 4 vCPUs (AMD EPYC), summing to 2.4 min.", "r²SCAN single point, 4 runs (24 atoms, spin-polarised, light settings): from 12 s (90 k-points) to 15 s (100 k-points) on 16 vCPUs (AMD EPYC), summing to 56 s.", "r²SCAN relaxation (12 atoms, 250 k-points, 6 steps): 10 s on 16 vCPUs (AMD EPYC).", "r²SCAN single point with band energies (12 atoms, 250 k-points, bands at 138 k-points): 11 s on 16 vCPUs (AMD EPYC).", "Together these used 30 vCPU-minutes."]}}